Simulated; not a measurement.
{"formula": "Al7BN8", "space_group": "Cm", "property": "a dopant's or impurity's charge states, levels and formation energy", "of": {"defect": "interstitial P"}, "series": ["Guests between the atoms in Al7BN8 (Cm)", "P between the atoms in different crystals"], "results": {"r²SCAN": {"method": {"name": "r²SCAN supercell at one k-point, searched from several starting structures in PBEsol, with more supplied afterwards, corrected for its size, and set against HSE06's band edges, with the energies of the states that are stable or nearly so from a larger supercell of 240 atoms", "program": "VASP 6.6.1 for the supercells and the alignment of the band edges, and our DFT code for the host's permittivities, gap in HSE06 and competing phases, with our own scripts for the search, the relaxations and the size correction", "known_error": "As it's run here, against 10 measured levels of interstitials (all in Si or Ge), this method was 0.08 eV off on average, or 7% of the gap (18% at worst), where guessing mid-gap is 27% off. Any that it didn't find in the gap (2) count as at its edge. That passed our mark. The tests of the method as it's run here weren't blind: the calculation, and our rules for which values count, were refined after results on those cases had been seen, though nothing was fitted to them. Formation energies were checked only for 8 interstitial 3d metals in Si, and were 0.43 eV (16%) from measured ones on average, and mostly too low.", "formation_energies": "They are VASP's, all raised by 0.01 eV, which is our DFT code's difference from it on single points at a charge of +3, each with its own elements. That is because VASP's PAW files here are lighter."}, "values": {"host_band_gap_in_HSE06_eV": 5.08, "stable_charges": [5, 3, 1, 0, -1, -3], "further_charges_may_be_stable": true, "transition_levels": [{"charges": "+5/+3", "above_valence_band_eV": 1.12, "below_conduction_band_eV": 3.96}, {"charges": "+3/+1", "above_valence_band_eV": 2.68, "below_conduction_band_eV": 2.4}, {"charges": "+1/0", "above_valence_band_eV": 3.02, "below_conduction_band_eV": 2.07}, {"charges": "0/-1", "above_valence_band_eV": 3.32, "below_conduction_band_eV": 1.76}, {"charges": "-1/-3", "below_conduction_band_eV": 0.88}], "formation_energy_with_fermi_level_at_valence_band_top_eV": {"+5": -5.85, "+3": -3.6, "+2": -0.55, "+1": 1.76, "0": 4.77, "-1": 8.09, "-2": 12.53}, "formation_energy_with_fermi_level_in_mid_gap_eV": 4.02, "growth_for_these_energies": {"favours_the_defect": "most", "chemical_potentials_from_elements_at_0_K_eV": {"P": 0.0}, "in_equilibrium_with": ["elemental P"]}, "unpaired_electrons": {"+5": 0, "+3": 0, "+1": 0, "0": 1, "-1": 0, "-3": 0}, "capture_of_a_carrier": {"charge_before": 2, "captures": "electron", "zero_phonon_line_eV": 2.78, "relaxation_energy_eV": 2.38, "mean_phonon_energy_meV": null, "huang_rhys_factor": null, "classical_barrier_to_nonradiative_capture_eV": null, "emission_peak_if_radiative_eV": null, "emission_width_at_300_K_eV": null}}, "bader_charges": {"method": "Bader's partition of r²SCAN's density in our DFT code, on VASP's structures and spins, in units of e. They are usually much smaller than formal charges.", "by_the_cell's_charge": {"+5": {"guest": 3.43, "nearest_neighbours": [{"element": "N", "count": 4, "mean_charge": -2.33, "in_the_perfect_crystal": -2.41}]}, "+3": {"guest": 2.21, "nearest_neighbours": [{"element": "B", "count": 1, "mean_charge": 1.96, "in_the_perfect_crystal": 2.16}, {"element": "N", "count": 3, "mean_charge": -2.35, "in_the_perfect_crystal": -2.41}]}, "+1": {"guest": 0.55, "nearest_neighbours": [{"element": "Al", "count": 2, "mean_charge": 2.5, "in_the_perfect_crystal": 2.5}, {"element": "B", "count": 1, "mean_charge": 1.99, "in_the_perfect_crystal": 2.16}, {"element": "N", "count": 2, "mean_charge": -2.29, "in_the_perfect_crystal": -2.39}]}, "0": {"guest": -0.22, "nearest_neighbours": [{"element": "Al", "count": 2, "mean_charge": 2.51, "in_the_perfect_crystal": 2.5}, {"element": "B", "count": 1, "mean_charge": 1.92, "in_the_perfect_crystal": 2.16}, {"element": "N", "count": 2, "mean_charge": -2.24, "in_the_perfect_crystal": -2.39}]}, "−1": {"guest": -0.65, "nearest_neighbours": [{"element": "Al", "count": 4, "mean_charge": 2.51, "in_the_perfect_crystal": 2.5}, {"element": "B", "count": 1, "mean_charge": 1.66, "in_the_perfect_crystal": 2.16}, {"element": "N", "count": 2, "mean_charge": -2.24, "in_the_perfect_crystal": -2.39}]}, "−3": {"guest": -2.16, "nearest_neighbours": [{"element": "Al", "count": 3, "mean_charge": 2.46, "in_the_perfect_crystal": 2.5}, {"element": "B", "count": 1, "mean_charge": 1.98, "in_the_perfect_crystal": 2.16}]}}}, "second_code": {"method": "Our DFT code repeated the stable states in r²SCAN as single points on VASP's structures and spins, with its own PAW files and its own energies of the elements. It then searched each for a lower electronic state, with the spin free and the atoms held. The structures, the band edges, any change in a larger supercell and any hydrogen-like estimate are taken from the first calculation, so those aren't checked.", "levels_above_valence_band": {"(+5/+3)": {"VASP_eV": 1.12, "dft_eV": 1.14, "difference_as_percent_of_the_gap": 0.4}, "(+3/+1)": {"VASP_eV": 2.68, "dft_eV": 2.68, "difference_as_percent_of_the_gap": 0.0}, "(+1/0)": {"VASP_eV": 3.02, "dft_eV": 3.02, "difference_as_percent_of_the_gap": 0.1}, "(0/−1)": {"VASP_eV": 3.32, "dft_eV": 3.28, "difference_as_percent_of_the_gap": -0.7}, "(−1/−3)": {"difference_as_percent_of_the_gap": -0.6}}, "formation_energy_from_the_elements_in_mid_gap": {"VASP_eV": 4.01, "dft_eV": 4.02, "difference_as_percent": 0.3}, "search_by_charge": {"+5": "It found no state more than 0.05 eV lower.", "+3": "It found no state more than 0.05 eV lower.", "+1": "It found no state more than 0.05 eV lower.", "0": "It found no state more than 0.05 eV lower.", "−1": "It found no state more than 0.05 eV lower.", "−3": "It found no state more than 0.05 eV lower."}}, "g0w0": {"method": "Our DFT code ran G₀W₀ from r²SCAN, without spin–orbit coupling, on the host's own cell, with a k-mesh of 3×3×3, and on the defect's closed shells, with the supercell's 96 sites and one k-point. A closed shell's quasiparticle gives the level with the atoms held, and our own code corrects that for the cell's size, taking its charge as a point. VASP's energy of the relaxation that follows is added where an electron leaves, and subtracted where one arrives. A level that takes several electrons at once is the mean of its steps. These levels weren't converged in the cell's size or checked against measurements, and a d or f level can depend strongly on the functional from which G₀W₀ starts.", "host's_gap_eV": 5.84, "levels": {"(+3/+1)": {"r²SCAN's_level_as_percent_of_HSE06's_gap": 53, "G₀W₀'s_level_above_its_valence_band_eV": 2.91, "as_percent_of_its_gap": 50, "steps": [{"from_charge": 3, "to_charge": 2, "r²SCAN's_relaxation_energy_in_the_first_supercell_eV": 0.9, "change_in_a_larger_supercell_eV": 0.16}, {"from_charge": 1, "to_charge": 2, "G₀W₀'s_level_with_the_atoms_held_eV": 0.8, "r²SCAN's_relaxation_energy_in_the_first_supercell_eV": 1.23, "change_in_a_larger_supercell_eV": 0.36}]}, "(+1/0)": {"r²SCAN's_level_as_percent_of_HSE06's_gap": 59, "G₀W₀'s_level_above_its_valence_band_eV": 3.4, "as_percent_of_its_gap": 58, "steps": [{"from_charge": 1, "to_charge": 0, "G₀W₀'s_level_with_the_atoms_held_eV": 5.02, "r²SCAN's_relaxation_energy_in_the_first_supercell_eV": 1.59, "change_in_a_larger_supercell_eV": -0.03}]}, "(0/−1)": {"r²SCAN's_level_as_percent_of_HSE06's_gap": 65, "G₀W₀'s_level_above_its_valence_band_eV": 3.51, "as_percent_of_its_gap": 60, "steps": [{"from_charge": -1, "to_charge": 0, "G₀W₀'s_level_with_the_atoms_held_eV": 2.45, "r²SCAN's_relaxation_energy_in_the_first_supercell_eV": 1.05, "change_in_a_larger_supercell_eV": 0.01}]}, "(−1/−3)": {"r²SCAN's_level_as_percent_of_HSE06's_gap": 83, "as_percent_of_its_gap": 76, "steps": [{"from_charge": -1, "to_charge": -2, "G₀W₀'s_level_with_the_atoms_held_eV": 6.03, "r²SCAN's_relaxation_energy_in_the_first_supercell_eV": 1.18, "change_in_a_larger_supercell_eV": 0.01}, {"from_charge": -3, "to_charge": -2, "G₀W₀'s_level_with_the_atoms_held_eV": 2.15, "r²SCAN's_relaxation_energy_in_the_first_supercell_eV": 1.4, "change_in_a_larger_supercell_eV": 0.49}]}}}}, "HSE06": {"method": {"name": "HSE06 supercell at one k-point, with the atoms relaxed from where r²SCAN left them after a search in PBEsol, and from the structures that were supplied afterwards, and corrected for its size, with r²SCAN's changes of energy in a larger supercell of 240 atoms", "program": "Our DFT code, after the semilocal runs in VASP 6.6.1, with our own scripts for the search, the relaxations and the size correction", "known_error": "As it's run here, against 9 measured levels of interstitials (all in Si or Ge), this method was 0.13 eV off on average, or 12% of the gap (28% at worst), where guessing mid-gap is 26% off. Any that it didn't find in the gap (2) count as at its edge. That missed our pass mark, since it lacked over a fifth of the levels. It gave no value for 1 more. The tests of the method as it's run here weren't blind: the calculation, and our rules for which values count, were refined after results on those cases had been seen, though nothing was fitted to them."}, "values": {"host_band_gap_eV": 5.04, "stable_charges": [5, 3, 1, 0, -1, -3], "further_charges_may_be_stable": true, "transition_levels": [{"charges": "+5/+3", "above_valence_band_eV": 1.07, "below_conduction_band_eV": 3.98}, {"charges": "+3/+1", "above_valence_band_eV": 2.62, "below_conduction_band_eV": 2.42}, {"charges": "+1/0", "above_valence_band_eV": 3.02, "below_conduction_band_eV": 2.02}, {"charges": "0/-1", "above_valence_band_eV": 3.12, "below_conduction_band_eV": 1.92}, {"charges": "-1/-3", "below_conduction_band_eV": 0.98}]}}, "DD-RSH-CAM": {"method": {"name": "DD-RSH-CAM supercell at one k-point, with the atoms relaxed from where r²SCAN left them after a search in PBEsol, and from the structures that were supplied afterwards, and corrected for its size, with r²SCAN's changes of energy in a larger supercell of 240 atoms", "program": "Our DFT code, after the semilocal runs in VASP 6.6.1, with our own scripts for the search, the relaxations and the size correction", "known_error": "As it's run here, against 9 measured levels of interstitials (all in Si or Ge), this method was 0.23 eV off on average, or 20% of the gap (54% at worst), and mostly too high, where guessing mid-gap is 26% off. Any that it didn't find in the gap (2) count as at its edge. That missed our pass mark, since it lacked over a fifth of the levels. It gave no value for 1 more. The tests of the method as it's run here weren't blind: the calculation, and our rules for which values count, were refined after results on those cases had been seen, though nothing was fitted to them."}, "values": {"host_band_gap_eV": 5.89, "stable_charges": [5, 3, 1, 0, -1, -3], "further_charges_may_be_stable": true, "transition_levels": [{"charges": "+5/+3", "above_valence_band_eV": 1.71, "below_conduction_band_eV": 4.19}, {"charges": "+3/+1", "above_valence_band_eV": 3.26, "below_conduction_band_eV": 2.64}, {"charges": "+1/0", "above_valence_band_eV": 3.6, "below_conduction_band_eV": 2.29}, {"charges": "0/-1", "above_valence_band_eV": 3.72, "below_conduction_band_eV": 2.18}, {"charges": "-1/-3", "below_conduction_band_eV": 1.22}]}}}, "formation_energy_from_the_elements_in_mid_gap": {"about": "The guest comes from its element at 0 K, and any atom that it replaces returns to its own, so no compound limits their chemical potentials. The Fermi level is in the middle of HSE06's gap, and each method has its own lowest charge there. The elements have r²SCAN's structures and magnetic orders in each method, but for weak moments and moves worth under 0.05 eV, and any change that r²SCAN found in a larger supercell is added in each. Unless it's noted otherwise, the r²SCAN and rev-vdW-DF2 values are VASP's, shifted by our DFT code's difference from it on single points in r²SCAN. The HSE06 value comes from the same code and supercells as its levels, with no dispersion forces. The rev-vdW-DF2 value comes from single points in VASP on r²SCAN's structures and spins, at each charge within 0.5 eV of the lowest in r²SCAN. HSE06's and rev-vdW-DF2's formation energies haven't been checked against measurements. The charge in mid-gap is +3 in r²SCAN, +3 in HSE06, +1 in rev-vdW-DF2.", "r²SCAN": {"program": "VASP, shifted towards our DFT code", "charge": 3, "energy_eV": 4.02}, "HSE06": {"program": "our DFT code", "charge": 3, "energy_eV": 3.97, "by_charge_with_fermi_level_at_valence_band_top_eV": {"+5": -5.73, "+3": -3.6, "+1": 1.65, "−1": 7.79}}, "rev-vdW-DF2": {"program": "VASP, shifted towards our DFT code", "charge": 1, "energy_eV": 4.43}}, "explaining_quantities": {"about": "These are for the first supercell, and the charges that came out stable, except those whose energy is only an estimate. Each functional relaxes from the last one's structure, and stops once it's predicted to gain under 8 meV more (16 in r²SCAN, after its first step), so distances may be a few hundredths of an Å off its own minimum, or still the last one's. One k-point can split bonds that should be equal, by as much as 6% for a soft centre in a narrow gap, and so a splitting of that size doesn't show a real distortion. A guest's move off its site may be false too. Orbitals are Kohn–Sham ones at the supercell's one k-point, which misses the band edges, and count from that functional's own valence-band top with no correction for the cell's charge, so they aren't transition levels. The nearest atoms needn't all be bonded.", "host_band_edges_on_r²SCAN's_structure_with_the_mean_potentials_aligned": {"r²SCAN": {"valence_band_top_eV": 0.0, "conduction_band_bottom_eV": 4.35}, "HSE06": {"valence_band_top_eV": -0.65, "conduction_band_bottom_eV": 4.43}}, "host_static_permittivity_in_r²SCAN_principal_values": [8.9, 9.5, 9.6], "r²SCAN": {"moments_and_shares": "within VASP's atomic spheres", "by_charge": {"+5": {"nearest_atoms_Å": {"N": [1.66, 1.68, 1.68, 1.82]}, "largest_move_of_a_host_atom_Å": 3.45, "the_cell's_moment_μB": 0, "highest_filled_orbital": {"eV": -0.35, "percent_on_the_guest": 0}, "lowest_empty_orbital": {"eV": 3.63, "percent_on_the_guest": 11}}, "+3": {"nearest_atoms_Å": {"N": [1.67, 1.69, 1.7], "B": [1.84]}, "largest_move_of_a_host_atom_Å": 1.63, "the_cell's_moment_μB": 0, "highest_filled_orbital": {"eV": -0.2, "percent_on_the_guest": 2}, "lowest_empty_orbital": {"eV": 3.69, "percent_on_the_guest": 2}}, "+1": {"nearest_atoms_Å": {"N": [1.77, 1.77], "B": [1.77], "Al": [2.38]}, "largest_move_of_a_host_atom_Å": 0.8, "the_cell's_moment_μB": 0, "highest_filled_orbital": {"eV": 1.11, "percent_on_the_guest": 40}, "lowest_empty_orbital": {"eV": 3.85, "percent_on_the_guest": 1}}, "0": {"nearest_atoms_Å": {"B": [1.8], "N": [1.87, 2.05], "Al": [2.35]}, "largest_move_of_a_host_atom_Å": 0.68, "the_cell's_moment_μB": 1, "moment_on_the_guest_μB": 0.29, "highest_filled_orbital": {"eV": 1.71, "percent_on_the_guest": 44}, "lowest_empty_orbital": {"eV": 3.36, "percent_on_the_guest": 45}}, "-1": {"nearest_atoms_Å": {"B": [1.82], "N": [1.98, 2.17], "Al": [2.35]}, "the_cell's_moment_μB": 0, "highest_filled_orbital": {"eV": 1.95, "percent_on_the_guest": 45}, "lowest_empty_orbital": {"percent_on_the_guest": 2}}, "-3": {"nearest_atoms_Å": {"B": [1.95], "Al": [2.16, 2.17, 2.19]}, "largest_move_of_a_host_atom_Å": 2.57, "the_cell's_moment_μB": 0, "highest_filled_orbital": {"eV": 0.99, "percent_on_the_guest": 15}, "lowest_empty_orbital": {"eV": 4.94, "percent_on_the_guest": 2}}}}, "HSE06": {"moments_and_shares": "Hirshfeld's and Voronoi's, in our DFT code", "by_charge": {"+5": {"nearest_atoms_Å": {"N": [1.66, 1.68, 1.68, 1.81]}, "largest_move_of_a_host_atom_Å": 3.44, "the_cell's_moment_μB": 0, "highest_filled_orbital": {"eV": -0.38, "percent_on_the_guest": 0}, "lowest_empty_orbital": {"eV": 4.5, "percent_on_the_guest": 6}}, "+3": {"nearest_atoms_Å": {"N": [1.67, 1.69, 1.7], "B": [1.86]}, "largest_move_of_a_host_atom_Å": 1.64, "the_cell's_moment_μB": 0, "highest_filled_orbital": {"eV": -0.22, "percent_on_the_guest": 2}, "lowest_empty_orbital": {"eV": 4.52, "percent_on_the_guest": 7}}, "+1": {"nearest_atoms_Å": {"N": [1.76, 1.77], "B": [1.79], "Al": [2.4]}, "largest_move_of_a_host_atom_Å": 0.82, "the_cell's_moment_μB": 0, "highest_filled_orbital": {"eV": 1.21, "percent_on_the_guest": 38}, "lowest_empty_orbital": {"eV": 4.68, "percent_on_the_guest": 4}}, "0": {"nearest_atoms_Å": {"B": [1.82], "N": [1.86, 2.03], "Al": [2.36]}, "largest_move_of_a_host_atom_Å": 0.67, "the_cell's_moment_μB": 1, "moment_on_the_guest_μB": 0.42, "highest_filled_orbital": {"eV": 1.89, "percent_on_the_guest": 42}, "lowest_empty_orbital": {"eV": 4.03, "percent_on_the_guest": 41}}, "-1": {"nearest_atoms_Å": {"B": [1.84], "N": [1.96, 2.17], "Al": [2.35]}, "largest_move_of_a_host_atom_Å": 0.85, "the_cell's_moment_μB": 0, "highest_filled_orbital": {"eV": 2.1, "percent_on_the_guest": 41}, "lowest_empty_orbital": {"eV": 5.01, "percent_on_the_guest": 4}}, "-3": {"nearest_atoms_Å": {"B": [1.94], "Al": [2.17, 2.17, 2.2]}, "largest_move_of_a_host_atom_Å": 2.56, "the_cell's_moment_μB": 0, "highest_filled_orbital": {"eV": 1.04, "percent_on_the_guest": 18}, "lowest_empty_orbital": {"eV": 5.59, "percent_on_the_guest": 3}}}}, "DD-RSH-CAM": {"moments_and_shares": "Hirshfeld's and Voronoi's, in our DFT code", "by_charge": {"+5": {"nearest_atoms_Å": {"N": [1.66, 1.67, 1.67, 1.8]}, "largest_move_of_a_host_atom_Å": 3.43, "the_cell's_moment_μB": 0, "highest_filled_orbital": {"eV": -0.4, "percent_on_the_guest": 0}, "lowest_empty_orbital": {"eV": 5.52, "percent_on_the_guest": 6}}, "+3": {"nearest_atoms_Å": {"N": [1.66, 1.69, 1.7], "B": [1.86]}, "largest_move_of_a_host_atom_Å": 1.63, "the_cell's_moment_μB": 0, "highest_filled_orbital": {"eV": -0.22, "percent_on_the_guest": 4}, "lowest_empty_orbital": {"eV": 5.54, "percent_on_the_guest": 7}}, "+1": {"nearest_atoms_Å": {"N": [1.76, 1.76], "B": [1.79], "Al": [2.4]}, "largest_move_of_a_host_atom_Å": 0.83, "the_cell's_moment_μB": 0, "highest_filled_orbital": {"eV": 1.36, "percent_on_the_guest": 38}, "lowest_empty_orbital": {"eV": 5.69, "percent_on_the_guest": 5}}, "0": {"nearest_atoms_Å": {"B": [1.82], "N": [1.85, 2.03], "Al": [2.36]}, "largest_move_of_a_host_atom_Å": 0.68, "the_cell's_moment_μB": 1, "moment_on_the_guest_μB": 0.43, "highest_filled_orbital": {"eV": 2.02, "percent_on_the_guest": 43}, "lowest_empty_orbital": {"eV": 5.06, "percent_on_the_guest": 41}}, "-1": {"nearest_atoms_Å": {"B": [1.84], "N": [1.95, 2.17], "Al": [2.35]}, "the_cell's_moment_μB": 0, "highest_filled_orbital": {"eV": 2.29, "percent_on_the_guest": 42}, "lowest_empty_orbital": {"eV": 6.01, "percent_on_the_guest": 4}}, "-3": {"nearest_atoms_Å": {"B": [1.95], "Al": [2.18, 2.18, 2.2]}, "largest_move_of_a_host_atom_Å": 2.57, "the_cell's_moment_μB": 0, "highest_filled_orbital": {"eV": 1.1, "percent_on_the_guest": 21}, "lowest_empty_orbital": {"eV": 6.49, "percent_on_the_guest": 2}}}}}, "structure": {"host": {"relaxed_in": "r²SCAN", "relaxed_by": "our DFT code", "cell": {"a": 9.766, "b": 6.092, "c": 7.183, "beta": 132.7}, "sites": [["Al", "2a", 0, 0, 0], ["Al", "2a", 0.0951, 0, 0.6771], ["Al", "2a", 0.5158, 0, 0.004], ["Al", "4b", 0.2637, 0.2519, 0.5113], ["Al", "4b", 0.3422, 0.2447, 0.1726], ["B", "2a", 0.5887, 0, 0.6741], ["N", "2a", 0.3234, 0, 0.0039], ["N", "2a", 0.4203, 0, 0.671], ["N", "2a", 0.7938, 0, 0.9766], ["N", "2a", 0.9055, 0, 0.6749], ["N", "4b", 0.0727, 0.2707, 0.5221], ["N", "4b", 0.1504, 0.2458, 0.1743]], "starting_structure": "an ordered model of a disordered alloy, made by putting other elements into a structure from the Materials Project or the Crystallography Open Database and relaxing it with the learned potential PET-OMat"}, "defect_in_r²SCAN": {"supercell_vectors_Å": [[9.766, 0.0, 0.005], [4.883, -9.137, 0.003], [-0.018, 0.0, -10.558]], "the_16_nearest_atoms_from_the_guest_by_charge_Å": {"+5": [["N", -1.66, 0.0, 0.04], ["N", 0.55, -1.39, -0.75], ["N", 0.56, 1.39, -0.75], ["N", 0.54, 0.0, 1.73], ["Al", -2.42, 0.0, 1.82], ["N", 3.05, 0.0, -0.02], ["Al", -2.48, 1.58, -0.86], ["Al", -2.48, -1.59, -0.86], ["Al", -0.04, 1.52, -2.69], ["Al", -0.04, -1.52, -2.69], ["Al", 2.54, -1.54, -0.85], ["Al", 2.54, 1.54, -0.86], ["Al", -0.14, 1.79, 2.58], ["Al", 2.63, 0.0, 1.72], ["Al", -0.14, -1.79, 2.57], ["Al", -0.02, 3.15, 0.04]], "+3": [["N", -1.65, 0.21, -0.13], ["N", 0.49, 0.13, 1.61], ["N", 0.56, -1.32, -0.92], ["B", 1.33, 1.11, -0.64], ["N", 2.71, 0.48, -0.27], ["N", 1.12, 2.31, -1.3], ["Al", -0.01, -2.88, -0.07], ["Al", -2.41, 0.25, 1.66], ["Al", 2.43, 0.27, 1.65], ["Al", -0.01, -1.4, 2.64], ["Al", -2.47, -1.33, -1.05], ["Al", 2.52, -1.3, -1.06], ["Al", 0.02, -1.25, -2.85], ["Al", 0.01, 1.85, 2.54], ["Al", -2.47, 1.8, -1.09], ["N", 0.66, -2.79, 1.63]], "+1": [["N", 0.62, 1.66, -0.09], ["B", -0.69, 0.0, 1.63], ["N", 0.61, -1.66, -0.08], ["Al", -0.21, 1.51, -1.83], ["Al", -0.2, -1.52, -1.83], ["N", -2.14, -0.01, 1.24], ["N", 0.51, -0.01, -2.68], ["N", 0.16, -0.01, 2.83], ["Al", 2.48, 1.58, 0.05], ["Al", 2.48, -1.59, 0.05], ["N", 2.8, -0.01, 0.97], ["N", -2.1, 1.51, -1.66], ["N", -2.09, -1.52, -1.65], ["Al", -2.68, 1.53, 0.13], ["Al", -2.68, -1.55, 0.13], ["Al", -0.15, 3.08, 0.96]], "0": [["B", -0.84, 0.07, 1.59], ["N", 0.31, -1.84, -0.08], ["N", 0.32, 2.03, -0.09], ["Al", -0.45, -1.45, -1.79], ["Al", -0.44, 1.56, -1.75], ["N", -2.28, 0.07, 1.23], ["Al", 2.15, -1.52, 0.1], ["Al", 2.12, 1.65, 0.1], ["N", 0.25, 0.06, -2.7], ["N", 2.56, 0.07, 1.03], ["N", -0.07, 0.07, 2.85], ["N", -2.34, -1.44, -1.62], ["N", -2.34, 1.56, -1.61], ["Al", -2.89, -1.47, 0.17], ["Al", -0.44, -3.11, 1.01], ["Al", -2.88, 1.61, 0.18]], "-1": [["B", -0.93, 0.04, 1.56], ["N", 0.14, -1.97, -0.06], ["N", 0.17, 2.16, -0.11], ["Al", -0.59, -1.48, -1.72], ["Al", -0.59, 1.53, -1.69], ["Al", 1.94, -1.48, 0.16], ["Al", 1.91, 1.54, 0.15], ["N", 0.1, 0.02, -2.68], ["N", -2.39, 0.03, 1.27], ["N", 2.53, 0.03, 1.16], ["N", -0.19, 0.03, 2.87], ["Al", 1.95, 0.03, -2.48], ["N", -2.48, -1.48, -1.57], ["N", -2.48, 1.53, -1.57], ["N", 2.49, -1.51, -1.61], ["Al", 1.79, 0.03, 2.82]], "-3": [["B", 1.94, 0.0, -0.06], ["Al", -0.84, 1.77, -0.91], ["Al", -0.84, -1.77, -0.91], ["Al", -0.7, 0.0, 2.07], ["N", 2.27, 0.0, 1.39], ["N", 2.37, 1.44, -0.83], ["N", 2.38, -1.45, -0.83], ["N", -0.15, 1.57, -2.63], ["N", -0.15, -1.57, -2.63], ["Al", -3.09, 0.0, 0.14], ["N", -0.09, 3.11, 0.08], ["N", -0.09, -3.11, 0.08], ["N", -2.54, 0.0, 1.9], ["N", -0.09, 1.56, 2.8], ["N", -0.09, -1.56, 2.8], ["N", -2.69, 1.71, -0.73]]}}}, "notes": {"on all the methods": ["Charges from +5 to −3 were calculated, in a supercell of 96 atoms whose images lie 9.8 Å apart. There, at one mean-value k-point, away from Γ, VASP relaxed 208 defect structures with PBEsol, and then, with r²SCAN, the best at each charge that the defect held. A relaxation stops, often at its first step in the second functional, once it is predicted to gain under 4 meV more in the first or 8 meV in the second (16 after its first step), and that gain is counted. One that runs out of steps may have up to 50 meV left. The size correction (after Kumagai and Oba) uses a static permittivity of 8.9 to 9.6 by axis. Of the structures in PBEsol, 84 began from random places, at charges of +3, +2, +1, 0, −1, −2 and −3. Where PBEsol left other forms near the best there, the lowest few were relaxed in r²SCAN too. Last, 15 in PBEsol began from the best structure of a nearby charge. That stage found no clearly lower state that is counted. After all that, two more structures were supplied, since other runs of ours suggested a lower state or a further stable charge. At +4 there was one that we had reached by relaxations, at this charge or others, from a starting structure with the guest in a host atom's place and that atom beside it. At +5 there was one that we had reached by relaxations, at this charge or others, from a structure that our searches by DFT had found for another guest in this crystal. Each was relaxed in r²SCAN in the first supercell and, if it was sound there, in the larger one, which decides. At +5 and +4 it gave the only state that the defect holds by itself in r²SCAN. This study's search in PBEsol hadn't reached +5 and +4. Each form that we had reached so was also tried in PBEsol at any nearby charge where it seemed promising, and only the best were supplied.", "But for what was supplied, only its likeliest places and some random ones were calculated, so a lower one may have been missed.", "A guest that takes a host atom's site, and leaves that atom between the others, can count as this defect too, but the search often misses such forms. The values aren't compared with those of the two as separate defects, which may cost less.", "At a charge of +5 and +3 it has in effect taken one B's site in the first supercell, so the atom without a site is the host's.", "At a charge of −3 it has in effect taken one N's site in the first supercell, so the atom without a site is the host's.", "Only the nearest neighbours are listed, so longer bonds may be left out.", "Every value leaves out spin–orbit coupling, which in r²SCAN hardly changes the host's gap.", "The host was relaxed with its symmetry kept. On a coarser k-mesh that both codes took, VASP's gap with the supercell's PAW files differs from our DFT code's in HSE06 by −0.005 eV (−0.1%), and in DD-RSH-CAM by −0.019 eV (−0.3%).", "DD-RSH-CAM's share of exact exchange comes from the electronic permittivity in r²SCAN, and wasn't made self-consistent. Fitted to the screening in the random-phase approximation on r²SCAN's bands, its inverse range is 1.45 Å⁻¹.", "The search can still miss a lower structure. In 91 settled defects of a random sample, twelve further random starting structures at each charge that they held lowered the least energy at some Fermi level by over 0.1 eV in 11, in r²SCAN's first supercell. The median of those falls was 0.4 eV (17% of the gap), and the largest 1.9 eV. Counting unstable charges too, 27 of 424 states fell by over 0.1 eV. This record's values include no such further random structures.", "To scale any error here, 0.1 eV is 2% of this crystal's gap in HSE06. The tests and other runs of ours that the methods' notes cite mostly used earlier builds of the programs."], "on r²SCAN": ["Aligned by the mean electrostatic potential, HSE06's valence-band top lies 0.65 eV below r²SCAN's, and its conduction-band bottom 0.08 eV above r²SCAN's, whose gap is 4.35 eV with the supercell's settings. Unless it is said below, a deep level stays put while those edges move, so its depth changes by that edge's shift.", "With r²SCAN, VASP also relaxed the states that are stable or nearly so in a larger supercell, of 240 atoms whose images lie 14.4 Å apart, and corrected them likewise. That changed their energies by 0.00 eV at +5, −0.47 eV at +4, −0.65 eV at +3, −0.49 eV at +2, −0.13 eV at +1, −0.15 eV at 0, −0.14 eV at −1, −0.14 eV at −2 and +0.36 eV at −3. The results include those changes, while the structures are the first cell's. Any other charge takes the change of the nearest one that was repeated. Counting from the valence-band top, the first cell alone gave (+5/+3) at 1.45 eV; (+3/+1) at 2.42 eV; (+1/0) at 3.04 eV; (0/−1) at 3.31 eV; (−1/−3) at 3.95 eV. A still larger cell might move (+5/+3), (+3/+1), (−1/−3) and the formation energy by up to as much again, either way.", "The level (+5/+3) takes more than one electron at once (negative U), and there the charge +4 lies 0.84 eV higher. The level (+3/+1) takes more than one electron at once (negative U), and there the charge +2 lies 0.38 eV higher. The level (−1/−3) takes more than one electron at once (negative U), and there the charge −2 lies 0.23 eV higher.", "At a charge of −3, it has 1 B at 1.95 Å and 3 Al at 2.16 to 2.19 Å, and 2 N atoms have moved 2.1 to 2.6 Å away from it. At a charge of −1, it has 1 B at 1.82 Å, 2 N at 1.98 to 2.17 Å and 4 Al at 2.35 to 2.46 Å, and 2 N atoms have moved 0.7 to 0.9 Å away from it. At a charge of 0, with one unpaired electron and 47% of the atoms' spin on one P, it has 1 B at 1.80 Å, 2 N at 1.87 to 2.05 Å and 2 Al at 2.35 to 2.38 Å. At a charge of +1, it has 1 B at 1.77 Å, 2 N at 1.77 Å and 2 Al at 2.39 Å, and one B atom has moved 0.8 Å away from it. At a charge of +3, it has 3 N at 1.67 to 1.70 Å and 1 B at 1.84 Å, and one B atom has moved 1.6 Å away from it.", "At a charge of +2 the defect can capture an electron from the conduction-band bottom, which frees 2.78 eV. The atoms then rearrange, by 11.4 amu^½ Å in mass-weighted distance, and give 2.38 eV to phonons, so the emission peaks at 0.41 eV. That relaxation includes its change of −0.31 eV from the first supercell to the larger one in r²SCAN, since that cell changed the two charges' energies unequally. Of the first supercell's 2.69 eV, 0.24 eV is the correction for the cell's size, mostly for the ions' polarisation beyond it. The motion and its forces are only those within the cell. An atom moves by 1.5 Å or more, even to the nearest copy of the final structure. Any error in HSE06's gap passes into these energies. So this capture's relaxation probably includes a step from one well to another, which one pair of parabolas doesn't describe, and no phonon energy, Huang–Rhys factor, barrier or width is given. This capture is at the level (+2/+1), 2.30 eV above the valence-band top and 2.78 eV below the conduction-band bottom. That isn't among the levels above, since the state at a charge of +2 misses being stable by 0.38 eV where it comes nearest. In that state, with one unpaired electron and 56% of the atoms' spin on one B, it has 3 N at 1.68 to 1.72 Å and 1 B at 1.79 Å, and one B atom has moved 1.6 Å away from it. By these energies so much of what the capture frees goes to phonons that it would hardly give light, so its peak is only for information. The electron is taken from its band's edge, though by this method it first traps itself in this crystal, by perhaps 0.32 eV, which would lower the zero-phonon line by as much. In our tests of an earlier version of this method in GaN, emission peaks were 0.15 to 0.9 eV too low, or 4 to 26% of its gap.", "At a charge of +5 the correction for the cell's size is 5.2 eV. It takes the charge as a point, and hasn't been tested here at so high a charge, so what rests on that state is less sure than usual. The study stops at a charge of +5, though the defect may have more electrons to lose. So a level may be missing, and the formation energy too high where the Fermi level is low.", "With the Fermi level less than 1.20 eV above the valence-band top its energy is below zero, so it would form until it had pushed the Fermi level back.", "The size correction reaches 5.2 eV in the first supercell, so the energy at a charge of +5, +4 and +3 is less sure. Its structure at a charge of +5 isn't described here, and may differ by bonds that are broken or made. HSE06 often makes so wide a gap too narrow, by a few tenths of an eV or, in the widest, by over 2 eV, so levels may lie further from one edge or both than is given, and one just inside the true gap may be missed. The edges' error also passes into the formation energies of charged states, and of those with a shallow or localised carrier.", "The chemical potentials rest on energies at 0 K in r²SCAN, by our DFT code, of the elements, the host and any competing phases, each relaxed within its symmetry and searched for lower magnetic states in small cells. Those phases were picked from lists of known and predicted crystals by earlier calculations and learned potentials' estimates, so one may have been missed. Unmeasured cells that seem to be only the host with a little of the guest weren't counted."], "on HSE06": ["Our DFT code then relaxed the perfect cell and nine of the defect's structures in HSE06, on the same lattice. The perfect cell's atoms moved by up to 0.01 Å, which gained 0.01 eV, and the defect's structures were given the same moves beforehand. The valence-band top and the gap of 5.04 eV are HSE06's by our DFT code for the crystal's own cell, whose atoms were relaxed likewise, but on a k-mesh and with its symmetry kept. That narrowed the gap by 0.04 eV.", "At each structure's end our DFT code searched for a lower electronic state, with the net spin free. The atoms were held in that search, so it can miss a state that is lower only once they have moved. For the states that count it found none more than 0.03 eV lower.", "Last, this hybrid relaxed the defect straight from each supplied structure. At +5 and +4 that gave the state that counts, whose gain on relaxing is from there.", "With r²SCAN, VASP also relaxed the states that are stable or nearly so in a larger supercell, of 240 atoms whose images lie 14.4 Å apart, and corrected them likewise. That changed their energies by 0.00 eV at +5, −0.47 eV at +4, −0.65 eV at +3, −0.49 eV at +2, −0.13 eV at +1, −0.15 eV at 0, −0.14 eV at −1, −0.14 eV at −2 and +0.36 eV at −3. HSE06 wasn't run in that cell, and its energies at those charges are given the same changes. A still larger cell might move a level by up to as much again, either way. Any other charge takes the change of the nearest one that was repeated.", "As the Fermi level rises through the gap, the defect's charge goes from +5 to +3, then +1, then 0, then −1, then −3. (+5/+3) lies 1.07 eV above the valence-band top and 3.98 eV below the conduction-band bottom. It takes more than one electron at once (negative U), and there the charge +4 lies 0.86 eV higher. (+3/+1) lies 2.62 eV above the valence-band top and 2.42 eV below the conduction-band bottom. It takes more than one electron at once (negative U), and there the charge −2 lies 0.27 eV higher.", "Counting from the valence-band top, the study from r²SCAN's energies, in HSE06's gap of 5.08 eV on r²SCAN's structure, has (+5/+3) at 1.12 eV; (+3/+1) at 2.68 eV; (+1/0) at 3.02 eV; (0/−1) at 3.32 eV; (−1/−3) at 4.20 eV.", "At a charge of −3, it has 1 B at 1.94 Å and 3 Al at 2.18 Å, and 2 N atoms have moved 2.1 to 2.6 Å away from it. At a charge of −1, it has 1 B at 1.84 Å, 2 N at 1.96 to 2.17 Å and 4 Al at 2.35 to 2.47 Å, and 2 N atoms have moved 0.7 to 0.9 Å away from it. At a charge of 0, with one unpaired electron and 43% of the atoms' spin on one P, it has 1 B at 1.82 Å, 2 N at 1.86 to 2.03 Å and 2 Al at 2.36 to 2.39 Å. At a charge of +1, it has 2 N at 1.77 Å and 1 B at 1.79 Å, and one B atom has moved 0.8 Å away from it. At a charge of +3, it has 3 N at 1.67 to 1.70 Å and 1 B at 1.86 Å, and one B atom has moved 1.6 Å away from it.", "The defect's own relaxation in HSE06 gained 0.02 eV at +5, 0.01 eV at +4, 0.01 eV at +3, 0.01 eV at +2, 0.02 eV at +1, 0.02 eV at 0, 0.02 eV at −1, 0.02 eV at −2 and 0.01 eV at −3.", "The following capture's numbers are only for information, and aren't settled, since one of its two states isn't counted as stable. At a charge of +2 the defect can capture an electron from the conduction-band bottom, which frees 2.83 eV. The atoms then rearrange, by 11.5 amu^½ Å in mass-weighted distance, and give 2.30 eV to phonons, so the emission peaks at 0.53 eV. That relaxation includes its change of −0.31 eV from the first supercell to the larger one in r²SCAN, since that cell changed the two charges' energies unequally. Of the first supercell's 2.61 eV, 0.24 eV is the correction for the cell's size, mostly for the ions' polarisation beyond it. The motion and its forces are only those within the cell. An atom moves by 1.5 Å or more, even to the nearest copy of the final structure. Any error in HSE06's gap passes into these energies. So this capture's relaxation probably includes a step from one well to another, which one pair of parabolas doesn't describe, and no phonon energy, Huang–Rhys factor, barrier or width is given. This capture is at the level (+2/+1), 2.22 eV above the valence-band top and 2.83 eV below the conduction-band bottom. That isn't among the levels above, since the state at a charge of +2 misses being stable by 0.41 eV where it comes nearest. In that state, with one unpaired electron and 34% of the atoms' spin on one B, it has 3 N at 1.68 to 1.72 Å and 1 B at 1.80 Å, and one B atom has moved 1.6 Å away from it.", "At a charge of +5 the correction for the cell's size is 4.0 eV. It takes the charge as a point, and hasn't been tested here at so high a charge, so what rests on that state is less sure than usual. The study stops at a charge of +5, though the defect may have more electrons to lose. So a level may be missing where the Fermi level is low.", "The charge 0 is stable by only 0.05 eV, which is within this method's error, so it may not be stable at all. HSE06 often makes so wide a gap too narrow, by a few tenths of an eV or, in the widest, by over 2 eV, so levels may lie further from one edge or both than is given, and one just inside the true gap may be missed."], "on DD-RSH-CAM": ["Our DFT code then relaxed the perfect cell and nine of the defect's structures in DD-RSH-CAM, on the same lattice. The perfect cell's atoms hardly moved. The valence-band top and the gap of 5.89 eV are DD-RSH-CAM's by our DFT code for the crystal's own cell, whose atoms were relaxed likewise, but on a k-mesh and with its symmetry kept. That hardly changed the gap. DD-RSH-CAM's share of exact exchange falls from 100% at short range to 23% at long range, which is the inverse of the crystal's electronic permittivity, and is half way between at 0.3 Å.", "At each structure's end our DFT code searched for a lower electronic state, with the net spin free. The atoms were held in that search, so it can miss a state that is lower only once they have moved. For the states that count it found none more than 0.03 eV lower.", "Last, this hybrid relaxed the defect straight from each supplied structure. At +5 and +4 that gave the state that counts, whose gain on relaxing is from there.", "With r²SCAN, VASP also relaxed the states that are stable or nearly so in a larger supercell, of 240 atoms whose images lie 14.4 Å apart, and corrected them likewise. That changed their energies by 0.00 eV at +5, −0.47 eV at +4, −0.65 eV at +3, −0.49 eV at +2, −0.13 eV at +1, −0.15 eV at 0, −0.14 eV at −1, −0.14 eV at −2 and +0.36 eV at −3. DD-RSH-CAM wasn't run in that cell, and its energies at those charges are given the same changes. A still larger cell might move a level by up to as much again, either way. Any other charge takes the change of the nearest one that was repeated.", "As the Fermi level rises through the gap, the defect's charge goes from +5 to +3, then +1, then 0, then −1, then −3. (+5/+3) lies 1.71 eV above the valence-band top and 4.19 eV below the conduction-band bottom. It takes more than one electron at once (negative U), and there the charge +4 lies 0.96 eV higher. (+3/+1) lies 3.26 eV above the valence-band top and 2.64 eV below the conduction-band bottom. It takes more than one electron at once (negative U), and there the charge −2 lies 0.30 eV higher.", "Counting from the valence-band top, the study from r²SCAN's energies, in HSE06's gap of 5.1 eV, has (+5/+3) at 1.12 eV; (+3/+1) at 2.68 eV; (+1/0) at 3.02 eV; (0/−1) at 3.32 eV; (−1/−3) at 4.20 eV. That puts (+5/+3) 3.96 eV, (+3/+1) 2.40 eV, (+1/0) 2.07 eV, (0/−1) 1.76 eV and (−1/−3) 0.88 eV below HSE06's conduction-band bottom.", "At a charge of −3, it has 1 B at 1.95 Å and 3 Al at 2.19 Å, and 2 N atoms have moved 2.1 to 2.6 Å away from it. At a charge of −1, it has 1 B at 1.84 Å, 2 N at 1.95 to 2.17 Å and 4 Al at 2.35 to 2.48 Å, and 2 N atoms have moved 0.7 to 0.8 Å away from it. At a charge of 0, with one unpaired electron and 43% of the atoms' spin on one P, it has 1 B at 1.82 Å, 2 N at 1.85 to 2.03 Å and 2 Al at 2.36 to 2.39 Å. At a charge of +1, it has 2 N at 1.76 Å and 1 B at 1.79 Å, and one B atom has moved 0.8 Å away from it. At a charge of +3, it has 3 N at 1.66 to 1.70 Å and 1 B at 1.86 Å, and one B atom has moved 1.6 Å away from it.", "The defect's own relaxation in DD-RSH-CAM gained 0.02 eV at +5, 0.02 eV at +4, 0.03 eV at +3, 0.03 eV at +2, 0.02 eV at +1, 0.03 eV at 0, 0.03 eV at −1, 0.03 eV at −2 and 0.01 eV at −3.", "The following capture's numbers are only for information, and aren't settled, since one of its two states isn't counted as stable. At a charge of +2 the defect can capture an electron from the conduction-band bottom, which frees 3.02 eV. The atoms then rearrange, by 11.5 amu^½ Å in mass-weighted distance, and give 2.28 eV to phonons, so the emission peaks at 0.74 eV. That relaxation includes its change of −0.31 eV from the first supercell to the larger one in r²SCAN, since that cell changed the two charges' energies unequally. Of the first supercell's 2.59 eV, 0.23 eV is the correction for the cell's size, mostly for the ions' polarisation beyond it. The motion and its forces are only those within the cell. An atom moves by 1.5 Å or more, even to the nearest copy of the final structure. Any error in DD-RSH-CAM's gap passes into these energies. So this capture's relaxation probably includes a step from one well to another, which one pair of parabolas doesn't describe, and no phonon energy, Huang–Rhys factor, barrier or width is given. This capture is at the level (+2/+1), 2.88 eV above the valence-band top and 3.02 eV below the conduction-band bottom. That isn't among the levels above, since the state at a charge of +2 misses being stable by 0.38 eV where it comes nearest. In that state, with one unpaired electron and 34% of the atoms' spin on one B, it has 3 N at 1.68 to 1.72 Å and 1 B at 1.80 Å, and one B atom has moved 1.6 Å away from it.", "At a charge of +5 the correction for the cell's size is 4.0 eV. It takes the charge as a point, and hasn't been tested here at so high a charge, so what rests on that state is less sure than usual. The study stops at a charge of +5, though the defect may have more electrons to lose. So a level may be missing where the Fermi level is low.", "The charge 0 is stable by only 0.06 eV, which is within this method's error, so it may not be stable at all."]}, "run_times": ["HSE06 single point, with a search for lower states, in our DFT code, 2 runs (96 to 97 atoms): 123 to 156 s each on 8 vCPUs (AMD EPYC, Intel Xeon).", "HSE06 relaxation, with a search for lower states, in our DFT code, 9 runs (96 to 97 atoms): 151 to 1,058 s each on 8 vCPUs (AMD EPYC, Intel Xeon).", "HSE06 band edges of the host in our DFT code (16 atoms): 18 s on 16 vCPUs (AMD EPYC).", "HSE06 relaxation of the host's own cell in our DFT code (16 atoms): 50 s on 8 vCPUs (AMD EPYC).", "HSE06 band edges of the host in our DFT code (16 atoms): 128 s on 8 vCPUs (Intel Xeon).", "DD-RSH-CAM single point, with a search for lower states, in our DFT code, 2 runs (96 to 97 atoms): 154 to 243 s each on 8 vCPUs (AMD EPYC).", "DD-RSH-CAM relaxation, with a search for lower states, in our DFT code, 9 runs (96 to 97 atoms): 151 to 2,188 s each on 8 vCPUs (AMD EPYC, Intel Xeon).", "DD-RSH-CAM band edges of the host in our DFT code (16 atoms): 27 s on 16 vCPUs (AMD EPYC).", "DD-RSH-CAM relaxation of the host's own cell in our DFT code (16 atoms): 93 s on 8 vCPUs (AMD EPYC).", "DD-RSH-CAM band edges of the host in our DFT code (16 atoms): 83 s on 8 vCPUs (AMD EPYC).", "HSE06 relaxation, with a search for lower states, in our DFT code, 2 runs (97 atoms): 15 to 17 s each on one H100.", "DD-RSH-CAM relaxation, with a search for lower states, in our DFT code, 2 runs (97 atoms): 21 to 24 s each on one H100.", "HSE06 single point of a reference in our DFT code (4 atoms): 54 s on 8 vCPUs (Intel Xeon).", "r²SCAN single point, with a search for lower states, in our DFT code, 7 runs (96 to 97 atoms): 30 to 102 s each on 8 vCPUs (AMD EPYC, Intel Xeon).", "r²SCAN single point of a reference in our DFT code (4 atoms): 4 s on 8 vCPUs (AMD EPYC).", "G₀W₀ of the host in our DFT code (16 atoms): 20 s on 16 vCPUs (AMD EPYC).", "G₀W₀ of a doped supercell in our DFT code, 4 runs (97 atoms): 60 to 87 s each on 16 vCPUs (AMD EPYC)."]}